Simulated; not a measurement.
{"formula": "V2CoRh3", "space_group": "Cmmm", "property": "magnetic moments under pressure", "method": {"name": "r²SCAN, from cells of slightly less and more volume with the shape and atoms relaxed, at 0 K", "program": "dft", "known_error": "In our tests of r²SCAN on three strongly magnetic metals, the net moment's fall with pressure was within 12% of the measured one in two of them, but three times too small in YFe₂, and in 29 crystals whose d ln m/d ln V was 1 or more, another meta-GGA found no magnetic order in half, and typically differed by a factor of two in the rest."}, "notes": ["r²SCAN can give V, Cr or Mn moments that are too large, or that the real metal lacks, and may then make it far too soft. In one test, on ten metals in which a third or more of the atoms were of those elements and had at least 1 μB, three bulk moduli were 24 to 43% below the measured ones, and the rest within 18%.", "The remaining notes are on the crystal's structure and ground state.", "r²SCAN puts the magnetic metals Cr, Fe and Co too low in energy beside many of their compounds, so one that has been made can seem unstable, most of all where that element is among its competing phases.", "r²SCAN can give a metal moments that are too large, or that the real one lacks, and can choose the wrong order."], "structure": {"cell": {"a": 3.788, "b": 11.535, "c": 3.595}, "sites": [["V", "4i", 0, 0.3406, 0], ["Co", "2a", 0, 0, 0], ["Rh", "2c", 0.5, 0, 0.5], ["Rh", "4j", 0, 0.1665, 0.5]], "relaxed_in": "r²SCAN", "starting_structure": "a calculated one from the Alexandria database"}, "values": {"log_moment_slope_with_log_volume": 2.82, "hydrostatic_bulk_modulus_GPa": 223}, "ground_state": {"method": "r²SCAN", "program": "dft", "energy_above_hull_meV_per_atom": 17, "magnetic_order": "ferrimagnetic"}, "notes_on_the_results": {"notes": ["With 2% less and more volume (steps of 0.02 in ln V), and the shape and atoms relaxed, in the same magnetic order, the pressure changes by +4.66 and −4.26 GPa, which is a bulk modulus of 223 GPa. Each 1% of volume changes a by 0.33%, b by 0.38% and c by 0.29%.", "The integral of the spin density's size, which is 0.80 μB per atom, changes by −5.82% when squeezed and by +5.46% when stretched, so d ln m/d ln V is 2.82. The net moment changes by −0.003 and +0.016 μB per formula unit."]}, "run_times": {"this_property": ["r²SCAN relaxation in a fixed cell, 6 runs (6 atoms, 1,080 k-points, spin-polarised): from 16 s to 26 s (both of those: 3 steps) on 16 vCPUs (AMD EPYC), summing to 2.2 min."]}}